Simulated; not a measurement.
{"formula": "Cs2K2PuO6", "space_group": "C2/m", "property": "spin–orbit splittings at the band edges", "method": {"name": "r²SCAN with spin–orbit coupling", "program": "dft", "known_error": "In our tests on 11 semiconductors with no atom heavier than tellurium, r²SCAN's split-off energies were typically 5% under the measured ones (in Carrier and Wei, arXiv:cond-mat/0403409), while its gaps are usually too narrow, and its spin splittings have had only one test against measurement (Sakano et al., arXiv:1205.3005)."}, "notes": ["The bands, and so the gap, were made self-consistent with spin–orbit coupling, with no atom moved.", "The crystal has an inversion, which with time reversal keeps every level twofold, so no band's spins are split.", "Coordinates of k are in the reciprocal axes of the conventional cell.", "The remaining notes are on the crystal's structure and ground state.", "The ground state's two gaps alone don't show whether spin–orbit coupling has inverted the bands.", "Where empty 5f levels set the gap, that in r²SCAN can be far narrower than a hybrid functional's, and we haven't tested it against measurement.", "With spin–orbit coupling a gap in r²SCAN is usually too narrow, unless the bands are inverted, so it needn't be nearer the real one than the gap without."], "values": {"r²SCAN_gap_without_the_coupling_eV": 0.77, "r²SCAN_gap_with_the_coupling_eV": 0.46, "valence_top_at": "zone-boundary point k = (0, 0, 0.5)", "conduction_bottom_at": "Γ", "valence_spin_splitting_meV": 0, "valence_spin_splitting_coefficient_α_eV_Å": 0, "conduction_spin_splitting_meV": 0, "conduction_spin_splitting_coefficient_α_eV_Å": 0}, "structure": {"cell": {"a": 6.785, "b": 10.812, "c": 6.997, "beta": 110.19}, "sites": [["Cs", "4g", 0, 0.1847, 0], ["K", "4h", 0, 0.3438, 0.5], ["Pu", "2c", 0, 0, 0.5], ["O", "4i", 0.1754, 0, 0.3242], ["O", "8j", 0.1784, 0.13, 0.6694]], "relaxed_in": "r²SCAN", "starting_structure": "a calculated one from the Alexandria database"}, "ground_state": {"method": "r²SCAN", "program": "dft", "energy_above_hull_meV_per_atom": 105, "magnetic_order": "none"}, "notes_on_the_results": {"notes": ["Without the coupling, neither edge is a threefold level that lies clear of the other bands, so no split-off energy is given."]}, "run_times": {"this_property": ["r²SCAN+SOC single point with band energies (11 atoms, 64 k-points, with a search for the band edges over many further k-points): 2.9 min on 16 vCPUs (Intel Xeon)."]}}